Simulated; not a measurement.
{"formula": "ZnGeP2", "space_group": "I-42d", "property": "how the gap and the moments change with volume and pressure", "method": {"name": "a calculation under pressure, starting from the crystal as relaxed in r²SCAN+rVV10", "program": "our DFT code", "run_in": "r²SCAN+rVV10", "as_run": ["Our DFT code calculated the response to pressure, in r²SCAN+rVV10."], "in_general": "The crystal is held at 2% less and more volume, or 1% if its gap is narrow, with its shape and atoms relaxed, in the ground state's own method and magnetic order. The gap is that method's own, and not a hybrid's. No slope counts where the two sides differ widely, as when another band edge or spin state takes over. Our DFT code or VASP gives each cell's forces, stress, moments and levels. Our DFT code relaxes the atoms, and our own scripts do so for VASP, whose stress they correct for its cutoff. They also choose the cells and take differences."}, "values": {"gap's_slope_with_the_logarithm_of_the_volume_in_eV": 1.38, "gap's_slope_with_pressure_in_meV_per_GPa": -15.8, "least_direct_gap's_slope_with_the_logarithm_of_the_volume_in_eV": 2.08, "growth_of_the_moments_for_1%_more_volume_in_%": null, "bulk_modulus_under_hydrostatic_pressure_in_GPa": 87}, "structure": {"cell": {"a": 5.429, "c": 10.697}, "sites": [["Zn", "4a", 0, 0, 0], ["Ge", "4b", 0, 0, 0.5], ["P", "8d", 0.2538, 0.25, 0.125]], "relaxed_in": "r²SCAN+rVV10", "starting_structure": "a measured one from the Crystallography Open Database"}, "notes_on_the_results": {"notes": ["Our DFT code calculated the response to pressure, in r²SCAN+rVV10.", "Under pressure: with 2% less and more volume (steps of 0.02 in ln V), and the shape and atoms relaxed, the pressure changes by +1.82 and −1.67 GPa, which is a bulk modulus of 87.2 GPa. Each 1% of volume changes a by 0.34% and c by 0.32%.", "The r²SCAN+rVV10 gap changes by −29 meV when squeezed and by +26 meV when stretched, so dE/d ln V is 1.38 eV and dE/dP is −15.8 meV per GPa.", "The least direct gap changes by −42 meV when squeezed and by +41 meV when stretched, so its dE/d ln V is 2.08 eV and its dE/dP is −23.9 meV per GPa."]}, "run_times": {"this_calculation": ["Our DFT code, r²SCAN+rVV10 relaxation in a fixed cell, 5 runs (8 atoms, 245 k-points): from 18 s to 58 s (both of those: 2 steps) on 16 vCPUs (Intel Xeon), summing to 2.7 min.", "Our DFT code, r²SCAN+rVV10 single point with band energies, 3 runs (8 atoms, 75 k-points, bands at 42 k-points): 37 to 38 s each on 4 vCPUs (Intel Xeon), summing to 1.9 min.", "Together these used 51 vCPU-minutes."]}}